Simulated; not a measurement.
{"material": "amorphous Al₀.₅Sn₀.₅O₁.₀₇N₀.₄₆ on GaN", "family": "amorphous insulators on GaN and silicon carbide", "design": {"channel": "GaN", "host": "Al", "guest": "Sn", "share": 0.5, "nitrogen": 0.3}, "what": "one periodic stack of amorphous Al₀.₅Sn₀.₅O₁.₀₇N₀.₄₆ and GaN(0001), with two interfaces", "formula": "Al25Ga120Sn25H18N145O59", "method": "Quenched from the melt with the learned potential PET-MAD, and partly relaxed in r²SCAN with the channel's inner planes held. The barriers use this stack's line-up, HSE06 edges for the channel, and dielectric-dependent PBE0 edges for the vibrating glass. The channel is two mirrored halves, whose backs are capped with hydrogen and face each other across a gap.", "check_against_measurements": {"summary": "Barriers for holes were compared with 18 photoemission values from three groups, mostly of simple oxides on GaN. A change of insulator within one group's values was 0.63 eV off, against 1.03 eV for predicting no change, but among the metal oxides alone it was hardly better than predicting no change. Barriers for electrons failed the same check (1.6 eV off, no better than no change), and oxynitrides, the interface's own dipole and the other properties are unchecked.", "properties": {"barrier for holes": {"bar": "missed, with an error in a change of 0.63 eV, where 0.5 was allowed and predicting no change gives 1.03", "least_change_taken_as_resolved": "0.65 eV"}}, "failed": {"barrier for electrons": "an error in a change of 1.63 eV, against a bar of 0.50 and 1.60 for predicting no change"}}, "caveats": ["By our own rule, a cell is partly crystallised if its cations' strongest Bragg peak is over half a perfect crystal's. Glassy ones have 0.15 to 0.4 of it, and some lie between.", "The hybrid's gaps of these glasses can miss those of real films by about 2 eV either way. Silica's is 9.9 eV against a measured 8.9 (Afanas'ev and Stesmans, 2000), and MgO's barriers on GaN are 2.3 eV for holes and 0.1 for electrons, against a measured 1.2 and 2.8 (Supardan and colleagues, 2019)."], "caution": "Some of these results are doubtful; see the notes after them.", "against_photoemission": "This very pair wasn't compared. In the check's Al₂O₃ on GaN, the insulator's conduction edge over the channel's valence edge is 0.13 eV above the median of 3 series of measurements (whose values span 0.8 eV), and the barrier for holes is within 0.1 eV of the median of 2 series of measurements (whose values span 0.8 eV). In the check's Al₀.₆₄Ti₀.₃₆O₁.₆₈ on GaN, the insulator's conduction edge over the channel's valence edge is 1.55 eV above one group's measured value, and the barrier for holes is 0.66 eV above one group's measured value. Nitrogen moves the valence edge, and this design may miss by another amount.", "quench_ps": 13.8, "partly_crystallised": false, "strongest_bragg_peak_of_the_cations": 0.307, "barriers_ev": {"electrons": 0.266, "holes": -0.77}, "r2scan_gap_at_one_k_point_ev": 0.068, "largest_force_left_ev_angstrom": 0.106, "structure_from_learned_potential": {"lattice_angstrom": [[9.567, 5.524, 0.0], [-9.567, 5.524, 0.0], [0.0, 0.0, 48.452]], "sites_fractional": [["Ga", 0.9993, 0.4989, 0.5793], ["Ga", 0.164, 0.8306, 0.5784], ["Ga", 0.9995, 0.9981, 0.5782], ["Ga", 0.1691, 0.3354, 0.578], ["Ga", 0.3344, 0.6657, 0.5798], ["Ga", 0.3358, 0.1697, 0.579], ["Ga", 0.495, 0.4983, 0.5763], ["Ga", 0.6673, 0.8264, 0.5808], ["Ga", 0.5031, 0.9964, 0.5791], ["Ga", 0.6679, 0.3305, 0.5763], ["Ga", 0.8335, 0.6628, 0.5773], ["Ga", 0.8337, 0.1636, 0.5791], ["N", 0.1652, 0.6653, 0.5664], ["N", 0.3331, 0.9991, 0.5672], ["N", 0.1698, 0.1678, 0.5657], ["N", 0.331, 0.4991, 0.564], ["N", 0.5022, 0.8302, 0.5659], ["N", 0.5012, 0.3324, 0.565], ["N", 0.6663, 0.6627, 0.5655], ["N", 0.8313, 0.9968, 0.5658], ["N", 0.6678, 0.1634, 0.5652], ["N", 0.8345, 0.4974, 0.5646], ["N", 0.0, 0.8317, 0.5652], ["N", 0.9999, 0.3328, 0.5662], ["Ga", 0.1667, 0.6662, 0.5258], ["Ga", 0.3336, 0.9999, 0.5259], ["Ga", 0.1673, 0.167, 0.5254], ["Ga", 0.3326, 0.5002, 0.5247], ["Ga", 0.5006, 0.8325, 0.5259], ["Ga", 0.4998, 0.333, 0.5249], ["Ga", 0.6668, 0.6672, 0.5253], ["Ga", 0.8324, 0.9993, 0.5257], ["Ga", 0.667, 0.1655, 0.5252], ["Ga", 0.8341, 0.5, 0.5248], ["Ga", 0.0003, 0.8335, 0.5251], ["Ga", 0.9997, 0.3333, 0.5257], ["N", 0.0, 0.5, 0.5123], ["N", 0.1667, 0.8333, 0.5123], ["N", 0.0, 0.0, 0.5123], ["N", 0.1667, 0.3333, 0.5123], ["N", 0.3333, 0.6667, 0.5123], ["N", 0.3333, 0.1667, 0.5123], ["N", 0.5, 0.5, 0.5123], ["N", 0.6667, 0.8333, 0.5123], ["N", 0.5, 0.0, 0.5123], ["N", 0.6667, 0.3333, 0.5123], ["N", 0.8333, 0.6667, 0.5123], ["N", 0.8333, 0.1667, 0.5123], ["Ga", 0.0, 0.5, 0.4719], ["Ga", 0.1667, 0.8333, 0.4719], ["Ga", 0.0, 0.0, 0.4719], ["Ga", 0.1667, 0.3333, 0.4719], ["Ga", 0.3333, 0.6667, 0.4719], ["Ga", 0.3333, 0.1667, 0.4719], ["Ga", 0.5, 0.5, 0.4719], ["Ga", 0.6667, 0.8333, 0.4719], ["Ga", 0.5, 0.0, 0.4719], ["Ga", 0.6667, 0.3333, 0.4719], ["Ga", 0.8333, 0.6667, 0.4719], ["Ga", 0.8333, 0.1667, 0.4719], ["N", 0.1667, 0.6667, 0.4587], ["N", 0.3333, 1.0, 0.4587], ["N", 0.1667, 0.1667, 0.4587], ["N", 0.3333, 0.5, 0.4587], ["N", 0.5, 0.8333, 0.4587], ["N", 0.5, 0.3333, 0.4587], ["N", 0.6667, 0.6667, 0.4587], ["N", 0.8333, 1.0, 0.4587], ["N", 0.6667, 0.1667, 0.4587], ["N", 0.8333, 0.5, 0.4587], ["N", 0.0, 0.8333, 0.4587], ["N", 1.0, 0.3333, 0.4587], ["Ga", 0.1667, 0.6667, 0.4183], ["Ga", 0.3333, 1.0, 0.4183], ["Ga", 0.1667, 0.1667, 0.4183], ["Ga", 0.3333, 0.5, 0.4183], ["Ga", 0.5, 0.8333, 0.4183], ["Ga", 0.5, 0.3333, 0.4183], ["Ga", 0.6667, 0.6667, 0.4183], ["Ga", 0.8333, 1.0, 0.4183], ["Ga", 0.6667, 0.1667, 0.4183], ["Ga", 0.8333, 0.5, 0.4183], ["Ga", 0.0, 0.8333, 0.4183], ["Ga", 1.0, 0.3333, 0.4183], ["N", 0.0, 0.5, 0.4051], ["N", 0.1667, 0.8333, 0.4051], ["N", 0.0, 0.0, 0.4051], ["N", 0.1667, 0.3333, 0.4051], ["N", 0.3333, 0.6667, 0.4051], ["N", 0.3333, 0.1667, 0.4051], ["N", 0.5, 0.5, 0.4051], ["N", 0.6667, 0.8333, 0.4051], ["N", 0.5, 0.0, 0.4051], ["N", 0.6667, 0.3333, 0.4051], ["N", 0.8333, 0.6667, 0.4051], ["N", 0.8333, 0.1667, 0.4051], ["Ga", 0.0, 0.5, 0.3647], ["Ga", 0.1667, 0.8333, 0.3647], ["Ga", 0.0, 0.0, 0.3647], ["Ga", 0.1667, 0.3333, 0.3647], ["Ga", 0.3333, 0.6667, 0.3647], ["Ga", 0.3333, 0.1667, 0.3647], ["Ga", 0.5, 0.5, 0.3647], ["Ga", 0.6667, 0.8333, 0.3647], ["Ga", 0.5, 0.0, 0.3647], ["Ga", 0.6667, 0.3333, 0.3647], ["Ga", 0.8333, 0.6667, 0.3647], ["Ga", 0.8333, 0.1667, 0.3647], ["N", 0.1667, 0.6667, 0.3515], ["N", 0.3333, 1.0, 0.3515], ["N", 0.1667, 0.1667, 0.3515], ["N", 0.3333, 0.5, 0.3515], ["N", 0.5, 0.8333, 0.3515], ["N", 0.5, 0.3333, 0.3515], ["N", 0.6667, 0.6667, 0.3515], ["N", 0.8333, 1.0, 0.3515], ["N", 0.6667, 0.1667, 0.3515], ["N", 0.8333, 0.5, 0.3515], ["N", 0.0, 0.8333, 0.3515], ["N", 1.0, 0.3333, 0.3515], ["H", 0.3333, 1.0, 0.3304], ["H", 0.1667, 0.1667, 0.3304], ["H", 0.3333, 0.5, 0.3304], ["H", 0.5, 0.8333, 0.3304], ["H", 0.6667, 0.6667, 0.3304], ["H", 0.6667, 0.1667, 0.3304], ["H", 0.8333, 0.5, 0.3304], ["H", 0.0, 0.8333, 0.3304], ["H", 1.0, 0.3333, 0.3304], ["Ga", 0.0008, 0.5016, 0.0035], ["Ga", 0.166, 0.8348, 0.001], ["Ga", 0.0046, 0.0001, 0.9994], ["Ga", 0.1616, 0.3333, 0.9981], ["Ga", 0.3343, 0.6717, 0.9989], ["Ga", 0.3335, 0.1737, 0.0005], ["Ga", 0.4989, 0.5037, 0.0019], ["Ga", 0.6733, 0.841, 0.9965], ["Ga", 0.4967, 0.9966, 0.0011], ["Ga", 0.6679, 0.3315, 0.0016], ["Ga", 0.8319, 0.6655, 0.001], ["Ga", 0.8336, 0.1653, 0.0014], ["N", 0.169, 0.6701, 0.014], ["N", 0.3336, 0.0052, 0.0133], ["N", 0.1672, 0.171, 0.0136], ["N", 0.331, 0.5032, 0.013], ["N", 0.5031, 0.8325, 0.0123], ["N", 0.5029, 0.3368, 0.013], ["N", 0.6671, 0.6711, 0.0124], ["N", 0.8367, 0.0002, 0.0133], ["N", 0.6645, 0.1634, 0.0138], ["N", 0.8323, 0.4998, 0.0143], ["N", 0.9983, 0.8304, 0.0135], ["N", 0.9978, 0.3325, 0.0138], ["Ga", 0.1681, 0.6678, 0.0541], ["Ga", 0.3336, 0.0011, 0.0537], ["Ga", 0.1663, 0.1674, 0.0534], ["Ga", 0.3321, 0.5003, 0.0533], ["Ga", 0.501, 0.8325, 0.053], ["Ga", 0.5001, 0.3334, 0.0538], ["Ga", 0.667, 0.6684, 0.0532], ["Ga", 0.8335, 0.9991, 0.0533], ["Ga", 0.6666, 0.1658, 0.054], ["Ga", 0.8331, 0.5003, 0.0544], ["Ga", 0.9999, 0.8334, 0.0537], ["Ga", 0.0003, 0.3324, 0.054], ["N", 0.0, 0.5, 0.0668], ["N", 0.1667, 0.8333, 0.0668], ["N", 0.0, 0.0, 0.0668], ["N", 0.1667, 0.3333, 0.0668], ["N", 0.3333, 0.6667, 0.0668], ["N", 0.3333, 0.1667, 0.0668], ["N", 0.5, 0.5, 0.0668], ["N", 0.6667, 0.8333, 0.0668], ["N", 0.5, 0.0, 0.0668], ["N", 0.6667, 0.3333, 0.0668], ["N", 0.8333, 0.6667, 0.0668], ["N", 0.8333, 0.1667, 0.0668], ["Ga", 0.0, 0.5, 0.1072], ["Ga", 0.1667, 0.8333, 0.1072], ["Ga", 0.0, 0.0, 0.1072], ["Ga", 0.1667, 0.3333, 0.1072], ["Ga", 0.3333, 0.6667, 0.1072], ["Ga", 0.3333, 0.1667, 0.1072], ["Ga", 0.5, 0.5, 0.1072], ["Ga", 0.6667, 0.8333, 0.1072], ["Ga", 0.5, 0.0, 0.1072], ["Ga", 0.6667, 0.3333, 0.1072], ["Ga", 0.8333, 0.6667, 0.1072], ["Ga", 0.8333, 0.1667, 0.1072], ["N", 0.1667, 0.6667, 0.1204], ["N", 0.3333, 1.0, 0.1204], ["N", 0.1667, 0.1667, 0.1204], ["N", 0.3333, 0.5, 0.1204], ["N", 0.5, 0.8333, 0.1204], ["N", 0.5, 0.3333, 0.1204], ["N", 0.6667, 0.6667, 0.1204], ["N", 0.8333, 1.0, 0.1204], ["N", 0.6667, 0.1667, 0.1204], ["N", 0.8333, 0.5, 0.1204], ["N", 0.0, 0.8333, 0.1204], ["N", 1.0, 0.3333, 0.1204], ["Ga", 0.1667, 0.6667, 0.1608], ["Ga", 0.3333, 1.0, 0.1608], ["Ga", 0.1667, 0.1667, 0.1608], ["Ga", 0.3333, 0.5, 0.1608], ["Ga", 0.5, 0.8333, 0.1608], ["Ga", 0.5, 0.3333, 0.1608], ["Ga", 0.6667, 0.6667, 0.1608], ["Ga", 0.8333, 1.0, 0.1608], ["Ga", 0.6667, 0.1667, 0.1608], ["Ga", 0.8333, 0.5, 0.1608], ["Ga", 0.0, 0.8333, 0.1608], ["Ga", 1.0, 0.3333, 0.1608], ["N", 0.0, 0.5, 0.174], ["N", 0.1667, 0.8333, 0.174], ["N", 0.0, 0.0, 0.174], ["N", 0.1667, 0.3333, 0.174], ["N", 0.3333, 0.6667, 0.174], ["N", 0.3333, 0.1667, 0.174], ["N", 0.5, 0.5, 0.174], ["N", 0.6667, 0.8333, 0.174], ["N", 0.5, 0.0, 0.174], ["N", 0.6667, 0.3333, 0.174], ["N", 0.8333, 0.6667, 0.174], ["N", 0.8333, 0.1667, 0.174], ["Ga", 0.0, 0.5, 0.2144], ["Ga", 0.1667, 0.8333, 0.2144], ["Ga", 0.0, 0.0, 0.2144], ["Ga", 0.1667, 0.3333, 0.2144], ["Ga", 0.3333, 0.6667, 0.2144], ["Ga", 0.3333, 0.1667, 0.2144], ["Ga", 0.5, 0.5, 0.2144], ["Ga", 0.6667, 0.8333, 0.2144], ["Ga", 0.5, 0.0, 0.2144], ["Ga", 0.6667, 0.3333, 0.2144], ["Ga", 0.8333, 0.6667, 0.2144], ["Ga", 0.8333, 0.1667, 0.2144], ["N", 0.1667, 0.6667, 0.2276], ["N", 0.3333, 1.0, 0.2276], ["N", 0.1667, 0.1667, 0.2276], ["N", 0.3333, 0.5, 0.2276], ["N", 0.5, 0.8333, 0.2276], ["N", 0.5, 0.3333, 0.2276], ["N", 0.6667, 0.6667, 0.2276], ["N", 0.8333, 1.0, 0.2276], ["N", 0.6667, 0.1667, 0.2276], ["N", 0.8333, 0.5, 0.2276], ["N", 0.0, 0.8333, 0.2276], ["N", 1.0, 0.3333, 0.2276], ["H", 0.3333, 1.0, 0.2487], ["H", 0.1667, 0.1667, 0.2487], ["H", 0.3333, 0.5, 0.2487], ["H", 0.5, 0.8333, 0.2487], ["H", 0.6667, 0.6667, 0.2487], ["H", 0.6667, 0.1667, 0.2487], ["H", 0.8333, 0.5, 0.2487], ["H", 0.0, 0.8333, 0.2487], ["H", 1.0, 0.3333, 0.2487], ["N", 0.5479, 0.6819, 0.7889], ["N", 0.1758, 0.3701, 0.9597], ["N", 0.252, 0.6053, 0.8021], ["N", 0.7122, 0.0925, 0.8619], ["O", 0.0237, 0.8966, 0.7727], ["N", 0.4692, 0.4924, 0.7196], ["O", 0.4997, 0.9924, 0.9625], ["Al", 0.4552, 0.8787, 0.7293], ["Al", 0.1109, 0.31, 0.9117], ["N", 0.7987, 0.3798, 0.8527], ["Al", 0.3303, 0.3622, 0.9493], ["O", 0.4964, 0.8904, 0.8196], ["Al", 0.8406, 0.4833, 0.9508], ["O", 0.9601, 0.5549, 0.8085], ["N", 0.719, 0.0204, 0.6763], ["N", 0.8347, 0.1745, 0.6196], ["Al", 0.0158, 0.2727, 0.7441], ["O", 0.2045, 0.532, 0.7179], ["O", 0.299, 0.354, 0.9128], ["Sn", 0.9047, 0.2628, 0.8573], ["Sn", 0.3838, 0.9917, 0.8316], ["Al", 0.3622, 0.5701, 0.6995], ["Sn", 0.0007, 0.6684, 0.6408], ["Sn", 0.1475, 0.8725, 0.7425], ["O", 0.0141, 0.0116, 0.6151], ["Sn", 0.0014, 0.5349, 0.7087], ["O", 0.011, 0.1395, 0.7217], ["Sn", 0.7256, 0.1866, 0.6973], ["N", 0.7421, 0.8, 0.7323], ["O", 0.2659, 0.1041, 0.7612], ["O", 0.3074, 0.0106, 0.6719], ["O", 0.5224, 0.4006, 0.7655], ["N", 0.616, 0.482, 0.6567], ["O", 0.1639, 0.8297, 0.6185], ["Al", 0.2708, 0.9363, 0.8913], ["Sn", 0.6606, 0.6655, 0.9441], ["Al", 0.6574, 0.145, 0.9506], ["Sn", 0.5548, 0.5859, 0.8238], ["Al", 0.6595, 0.8722, 0.7024], ["O", 0.9333, 0.1271, 0.7694], ["O", 0.3458, 0.0167, 0.9247], ["O", 0.3013, 0.6894, 0.9602], ["Sn", 0.3345, 0.2976, 0.7445], ["N", 0.3823, 0.4473, 0.8458], ["N", 0.2291, 0.8833, 0.8017], ["Al", 0.8377, 0.5473, 0.8323], ["Al", 0.6123, 0.1476, 0.8834], ["O", 0.1882, 0.8615, 0.9632], ["Al", 0.9758, 0.1292, 0.8051], ["N", 0.7035, 0.8529, 0.9567], ["N", 0.6959, 0.3395, 0.8694], ["O", 0.4616, 0.4647, 0.614], ["O", 0.3413, 0.5083, 0.6666], ["Al", 0.1554, 0.5203, 0.9503], ["Sn", 0.5892, 0.6252, 0.7523], ["Al", 0.1042, 0.0908, 0.6989], ["O", 0.6183, 0.7338, 0.8525], ["N", 0.0252, 0.9091, 0.7143], ["O", 0.7967, 0.6118, 0.9629], ["O", 0.6342, 0.0019, 0.7256], ["Sn", 0.6756, 0.9248, 0.841], ["N", 0.0092, 0.9986, 0.9609], ["N", 0.5695, 0.237, 0.7046], ["O", 0.9106, 0.7511, 0.6638], ["Sn", 0.1953, 0.5793, 0.7595], ["O", 0.172, 0.3381, 0.6171], ["Al", 0.9178, 0.3827, 0.7954], ["N", 0.5051, 0.9935, 0.6181], ["O", 0.6605, 0.1589, 0.9163], ["O", 0.2208, 0.8565, 0.8569], ["Sn", 0.6605, 0.9773, 0.6373], ["O", 0.9629, 0.4901, 0.6181], ["Al", 0.5278, 0.3588, 0.6288], ["O", 0.4897, 0.5046, 0.9625], ["O", 0.439, 0.0595, 0.8716], ["Sn", 0.9205, 0.9633, 0.7481], ["Sn", 0.3426, 0.9978, 0.6342], ["Al", 0.179, 0.0221, 0.7935], ["O", 0.0006, 0.5098, 0.9648], ["O", 0.3463, 0.9528, 0.7242], ["O", 0.7015, 0.3187, 0.9636], ["O", 0.4238, 0.1672, 0.8128], ["O", 0.3953, 0.7772, 0.7591], ["O", 0.0787, 0.6201, 0.6725], ["Sn", 0.1515, 0.699, 0.8256], ["Sn", 0.011, 0.1642, 0.6345], ["O", 0.8699, 0.5106, 0.9162], ["Sn", 0.193, 0.4361, 0.8366], ["O", 0.3768, 0.1854, 0.6183], ["O", 0.7121, 0.7651, 0.6823], ["O", 0.2433, 0.7778, 0.9098], ["O", 0.3264, 0.2072, 0.9617], ["Al", 0.4313, 0.754, 0.7936], ["N", 0.6764, 0.5056, 0.8164], ["N", 0.0857, 0.278, 0.8725], ["O", 0.968, 0.1302, 0.9173], ["O", 0.4693, 0.7576, 0.7055], ["O", 0.3842, 0.655, 0.8945], ["O", 0.8799, 0.6613, 0.8597], ["O", 0.3213, 0.6319, 0.6157], ["O", 0.1397, 0.9942, 0.8994], ["O", 0.1209, 0.4782, 0.9149], ["Al", 0.2135, 0.6252, 0.8918], ["O", 0.9115, 0.3223, 0.7168], ["O", 0.8273, 0.9778, 0.8158], ["O", 0.808, 0.1358, 0.9629], ["N", 0.6148, 0.571, 0.9065], ["O", 0.6655, 0.3305, 0.615], ["O", 0.0042, 0.4046, 0.7643], ["O", 0.0923, 0.15, 0.6675], ["Al", 0.325, 0.4951, 0.6318], ["Sn", 0.5882, 0.3242, 0.7964], ["Sn", 0.6133, 0.4363, 0.6965], ["Al", 0.8729, 0.0287, 0.9474], ["Al", 0.3877, 0.099, 0.7021], ["Sn", 0.995, 0.036, 0.8793], ["O", 0.807, 0.3366, 0.667], ["N", 0.6741, 0.8167, 0.6199], ["Al", 0.8143, 0.3317, 0.6319], ["Sn", 0.4321, 0.5153, 0.8863], ["O", 0.8133, 0.5767, 0.7095], ["O", 0.7374, 0.2829, 0.792], ["Sn", 0.1801, 0.0217, 0.9418], ["O", 0.8427, 0.6588, 0.6152], ["O", 0.1246, 0.1198, 0.8116], ["N", 0.0831, 0.6665, 0.7424], ["O", 0.2868, 0.1828, 0.7086], ["Al", 0.3292, 0.861, 0.9438], ["Al", 0.8576, 0.7567, 0.7], ["N", 0.9936, 0.2989, 0.8181], ["Sn", 0.7181, 0.691, 0.6441], ["O", 0.2018, 0.3578, 0.7555], ["N", 0.1351, 0.5651, 0.857], ["Sn", 0.7605, 0.5398, 0.8893]]}, "structure_after_r2scan": {"lattice_angstrom": [[9.567, 5.524, 0.0], [-9.567, 5.524, 0.0], [0.0, 0.0, 48.452]], "sites_fractional": [["Ga", 0.9989, 0.4984, 0.5796], ["Ga", 0.1634, 0.8299, 0.5786], ["Ga", 0.9992, 0.9982, 0.5786], ["Ga", 0.1693, 0.3356, 0.5782], ["Ga", 0.3346, 0.6658, 0.58], ["Ga", 0.3357, 0.1692, 0.5791], ["Ga", 0.4949, 0.4981, 0.5765], ["Ga", 0.6669, 0.8258, 0.5811], ["Ga", 0.5034, 0.9964, 0.5794], ["Ga", 0.6681, 0.3307, 0.5766], ["Ga", 0.8332, 0.6628, 0.5776], ["Ga", 0.8338, 0.1637, 0.5793], ["N", 0.1651, 0.6648, 0.5665], ["N", 0.3331, 0.9987, 0.5673], ["N", 0.1698, 0.1678, 0.5659], ["N", 0.3311, 0.4992, 0.5642], ["N", 0.5022, 0.8302, 0.566], ["N", 0.5011, 0.3321, 0.5651], ["N", 0.6661, 0.6623, 0.5656], ["N", 0.8312, 0.9968, 0.5659], ["N", 0.668, 0.1637, 0.5653], ["N", 0.8346, 0.4976, 0.5647], ["N", 0.9998, 0.832, 0.5655], ["N", 0.0001, 0.3328, 0.5663], ["Ga", 0.1666, 0.666, 0.5259], ["Ga", 0.3336, 0.9999, 0.526], ["Ga", 0.1673, 0.1671, 0.5256], ["Ga", 0.3326, 0.5002, 0.5248], ["Ga", 0.5006, 0.8326, 0.526], ["Ga", 0.5, 0.3331, 0.525], ["Ga", 0.6668, 0.6671, 0.5254], ["Ga", 0.8324, 0.9993, 0.5259], ["Ga", 0.667, 0.1657, 0.5253], ["Ga", 0.834, 0.5, 0.525], ["Ga", 0.0002, 0.8336, 0.5253], ["Ga", 0.9998, 0.3333, 0.5257], ["N", 0.0, 0.5, 0.5123], ["N", 0.1667, 0.8333, 0.5123], ["N", 0.0, 0.0, 0.5123], ["N", 0.1667, 0.3333, 0.5123], ["N", 0.3333, 0.6667, 0.5123], ["N", 0.3333, 0.1667, 0.5123], ["N", 0.5, 0.5, 0.5123], ["N", 0.6667, 0.8333, 0.5123], ["N", 0.5, 0.0, 0.5123], ["N", 0.6667, 0.3333, 0.5123], ["N", 0.8333, 0.6667, 0.5123], ["N", 0.8333, 0.1667, 0.5123], ["Ga", 0.0, 0.5, 0.4719], ["Ga", 0.1667, 0.8333, 0.4719], ["Ga", 0.0, 0.0, 0.4719], ["Ga", 0.1667, 0.3333, 0.4719], ["Ga", 0.3333, 0.6667, 0.4719], ["Ga", 0.3333, 0.1667, 0.4719], ["Ga", 0.5, 0.5, 0.4719], ["Ga", 0.6667, 0.8333, 0.4719], ["Ga", 0.5, 0.0, 0.4719], ["Ga", 0.6667, 0.3333, 0.4719], ["Ga", 0.8333, 0.6667, 0.4719], ["Ga", 0.8333, 0.1667, 0.4719], ["N", 0.1667, 0.6667, 0.4587], ["N", 0.3333, 1.0, 0.4587], ["N", 0.1667, 0.1667, 0.4587], ["N", 0.3333, 0.5, 0.4587], ["N", 0.5, 0.8333, 0.4587], ["N", 0.5, 0.3333, 0.4587], ["N", 0.6667, 0.6667, 0.4587], ["N", 0.8333, 1.0, 0.4587], ["N", 0.6667, 0.1667, 0.4587], ["N", 0.8333, 0.5, 0.4587], ["N", 0.0, 0.8333, 0.4587], ["N", 1.0, 0.3333, 0.4587], ["Ga", 0.1667, 0.6667, 0.4183], ["Ga", 0.3333, 1.0, 0.4183], ["Ga", 0.1667, 0.1667, 0.4183], ["Ga", 0.3333, 0.5, 0.4183], ["Ga", 0.5, 0.8333, 0.4183], ["Ga", 0.5, 0.3333, 0.4183], ["Ga", 0.6667, 0.6667, 0.4183], ["Ga", 0.8333, 1.0, 0.4183], ["Ga", 0.6667, 0.1667, 0.4183], ["Ga", 0.8333, 0.5, 0.4183], ["Ga", 0.0, 0.8333, 0.4183], ["Ga", 1.0, 0.3333, 0.4183], ["N", 0.0, 0.5, 0.4051], ["N", 0.1667, 0.8333, 0.4051], ["N", 0.0, 0.0, 0.4051], ["N", 0.1667, 0.3333, 0.4051], ["N", 0.3333, 0.6667, 0.4051], ["N", 0.3333, 0.1667, 0.4051], ["N", 0.5, 0.5, 0.4051], ["N", 0.6667, 0.8333, 0.4051], ["N", 0.5, 0.0, 0.4051], ["N", 0.6667, 0.3333, 0.4051], ["N", 0.8333, 0.6667, 0.4051], ["N", 0.8333, 0.1667, 0.4051], ["Ga", 0.0, 0.5, 0.3647], ["Ga", 0.1667, 0.8333, 0.3647], ["Ga", 0.0, 0.0, 0.3647], ["Ga", 0.1667, 0.3333, 0.3647], ["Ga", 0.3333, 0.6667, 0.3647], ["Ga", 0.3333, 0.1667, 0.3647], ["Ga", 0.5, 0.5, 0.3647], ["Ga", 0.6667, 0.8333, 0.3647], ["Ga", 0.5, 0.0, 0.3647], ["Ga", 0.6667, 0.3333, 0.3647], ["Ga", 0.8333, 0.6667, 0.3647], ["Ga", 0.8333, 0.1667, 0.3647], ["N", 0.1667, 0.6667, 0.3515], ["N", 0.3333, 1.0, 0.3515], ["N", 0.1667, 0.1667, 0.3515], ["N", 0.3333, 0.5, 0.3515], ["N", 0.5, 0.8333, 0.3515], ["N", 0.5, 0.3333, 0.3515], ["N", 0.6667, 0.6667, 0.3515], ["N", 0.8333, 1.0, 0.3515], ["N", 0.6667, 0.1667, 0.3515], ["N", 0.8333, 0.5, 0.3515], ["N", 0.0, 0.8333, 0.3515], ["N", 1.0, 0.3333, 0.3515], ["H", 0.3333, 1.0, 0.3304], ["H", 0.1667, 0.1667, 0.3304], ["H", 0.3333, 0.5, 0.3304], ["H", 0.5, 0.8333, 0.3304], ["H", 0.6667, 0.6667, 0.3304], ["H", 0.6667, 0.1667, 0.3304], ["H", 0.8333, 0.5, 0.3304], ["H", 0.0, 0.8333, 0.3304], ["H", 1.0, 0.3333, 0.3304], ["Ga", 0.0003, 0.5021, 0.0035], ["Ga", 0.1651, 0.8355, 0.0007], ["Ga", 0.0038, 0.0012, 0.9993], ["Ga", 0.1622, 0.3352, 0.9985], ["Ga", 0.333, 0.6719, 0.9987], ["Ga", 0.3325, 0.1744, 0.0001], ["Ga", 0.4983, 0.5047, 0.0015], ["Ga", 0.673, 0.8402, 0.9964], ["Ga", 0.4958, 0.9973, 0.0009], ["Ga", 0.6671, 0.332, 0.0016], ["Ga", 0.8308, 0.6658, 0.0009], ["Ga", 0.8321, 0.1653, 0.0012], ["N", 0.1683, 0.671, 0.0141], ["N", 0.333, 0.0062, 0.0133], ["N", 0.1668, 0.1715, 0.0137], ["N", 0.3318, 0.505, 0.0133], ["N", 0.5026, 0.8331, 0.0121], ["N", 0.5022, 0.3376, 0.0129], ["N", 0.6665, 0.6711, 0.0127], ["N", 0.8356, 0.0006, 0.0133], ["N", 0.6638, 0.1639, 0.0139], ["N", 0.8316, 0.5002, 0.0144], ["N", 0.9974, 0.8309, 0.0134], ["N", 0.9965, 0.3325, 0.0139], ["Ga", 0.168, 0.668, 0.054], ["Ga", 0.3335, 0.0013, 0.0535], ["Ga", 0.1663, 0.1675, 0.0534], ["Ga", 0.3324, 0.5007, 0.0533], ["Ga", 0.5008, 0.8324, 0.0528], ["Ga", 0.4999, 0.3336, 0.0536], ["Ga", 0.6667, 0.6683, 0.0532], ["Ga", 0.8334, 0.9992, 0.0532], ["Ga", 0.6664, 0.1659, 0.0539], ["Ga", 0.833, 0.5004, 0.0543], ["Ga", 0.9998, 0.8333, 0.0535], ["Ga", 0.0, 0.3323, 0.0539], ["N", 0.0, 0.5, 0.0668], ["N", 0.1667, 0.8333, 0.0668], ["N", 0.0, 0.0, 0.0668], ["N", 0.1667, 0.3333, 0.0668], ["N", 0.3333, 0.6667, 0.0668], ["N", 0.3333, 0.1667, 0.0668], ["N", 0.5, 0.5, 0.0668], ["N", 0.6667, 0.8333, 0.0668], ["N", 0.5, 0.0, 0.0668], ["N", 0.6667, 0.3333, 0.0668], ["N", 0.8333, 0.6667, 0.0668], ["N", 0.8333, 0.1667, 0.0668], ["Ga", 0.0, 0.5, 0.1072], ["Ga", 0.1667, 0.8333, 0.1072], ["Ga", 0.0, 0.0, 0.1072], ["Ga", 0.1667, 0.3333, 0.1072], ["Ga", 0.3333, 0.6667, 0.1072], ["Ga", 0.3333, 0.1667, 0.1072], ["Ga", 0.5, 0.5, 0.1072], ["Ga", 0.6667, 0.8333, 0.1072], ["Ga", 0.5, 0.0, 0.1072], ["Ga", 0.6667, 0.3333, 0.1072], ["Ga", 0.8333, 0.6667, 0.1072], ["Ga", 0.8333, 0.1667, 0.1072], ["N", 0.1667, 0.6667, 0.1204], ["N", 0.3333, 1.0, 0.1204], ["N", 0.1667, 0.1667, 0.1204], ["N", 0.3333, 0.5, 0.1204], ["N", 0.5, 0.8333, 0.1204], ["N", 0.5, 0.3333, 0.1204], ["N", 0.6667, 0.6667, 0.1204], ["N", 0.8333, 1.0, 0.1204], ["N", 0.6667, 0.1667, 0.1204], ["N", 0.8333, 0.5, 0.1204], ["N", 0.0, 0.8333, 0.1204], ["N", 1.0, 0.3333, 0.1204], ["Ga", 0.1667, 0.6667, 0.1608], ["Ga", 0.3333, 1.0, 0.1608], ["Ga", 0.1667, 0.1667, 0.1608], ["Ga", 0.3333, 0.5, 0.1608], ["Ga", 0.5, 0.8333, 0.1608], ["Ga", 0.5, 0.3333, 0.1608], ["Ga", 0.6667, 0.6667, 0.1608], ["Ga", 0.8333, 1.0, 0.1608], ["Ga", 0.6667, 0.1667, 0.1608], ["Ga", 0.8333, 0.5, 0.1608], ["Ga", 0.0, 0.8333, 0.1608], ["Ga", 1.0, 0.3333, 0.1608], ["N", 0.0, 0.5, 0.174], ["N", 0.1667, 0.8333, 0.174], ["N", 0.0, 0.0, 0.174], ["N", 0.1667, 0.3333, 0.174], ["N", 0.3333, 0.6667, 0.174], ["N", 0.3333, 0.1667, 0.174], ["N", 0.5, 0.5, 0.174], ["N", 0.6667, 0.8333, 0.174], ["N", 0.5, 0.0, 0.174], ["N", 0.6667, 0.3333, 0.174], ["N", 0.8333, 0.6667, 0.174], ["N", 0.8333, 0.1667, 0.174], ["Ga", 0.0, 0.5, 0.2144], ["Ga", 0.1667, 0.8333, 0.2144], ["Ga", 0.0, 0.0, 0.2144], ["Ga", 0.1667, 0.3333, 0.2144], ["Ga", 0.3333, 0.6667, 0.2144], ["Ga", 0.3333, 0.1667, 0.2144], ["Ga", 0.5, 0.5, 0.2144], ["Ga", 0.6667, 0.8333, 0.2144], ["Ga", 0.5, 0.0, 0.2144], ["Ga", 0.6667, 0.3333, 0.2144], ["Ga", 0.8333, 0.6667, 0.2144], ["Ga", 0.8333, 0.1667, 0.2144], ["N", 0.1667, 0.6667, 0.2276], ["N", 0.3333, 1.0, 0.2276], ["N", 0.1667, 0.1667, 0.2276], ["N", 0.3333, 0.5, 0.2276], ["N", 0.5, 0.8333, 0.2276], ["N", 0.5, 0.3333, 0.2276], ["N", 0.6667, 0.6667, 0.2276], ["N", 0.8333, 1.0, 0.2276], ["N", 0.6667, 0.1667, 0.2276], ["N", 0.8333, 0.5, 0.2276], ["N", 0.0, 0.8333, 0.2276], ["N", 1.0, 0.3333, 0.2276], ["H", 0.3333, 1.0, 0.2487], ["H", 0.1667, 0.1667, 0.2487], ["H", 0.3333, 0.5, 0.2487], ["H", 0.5, 0.8333, 0.2487], ["H", 0.6667, 0.6667, 0.2487], ["H", 0.6667, 0.1667, 0.2487], ["H", 0.8333, 0.5, 0.2487], ["H", 0.0, 0.8333, 0.2487], ["H", 1.0, 0.3333, 0.2487], ["N", 0.5377, 0.6731, 0.7886], ["N", 0.1778, 0.3759, 0.9608], ["N", 0.2466, 0.6022, 0.8018], ["N", 0.7115, 0.0828, 0.8647], ["O", 0.0068, 0.883, 0.7726], ["N", 0.4653, 0.4847, 0.72], ["O", 0.497, 0.9944, 0.9625], ["Al", 0.4522, 0.8764, 0.7295], ["Al", 0.1082, 0.311, 0.9098], ["N", 0.7759, 0.3611, 0.8484], ["Al", 0.3286, 0.3658, 0.9487], ["O", 0.4874, 0.8842, 0.8203], ["Al", 0.8394, 0.4838, 0.9508], ["O", 0.9552, 0.5469, 0.809], ["N", 0.7181, 0.0172, 0.6766], ["N", 0.8351, 0.1743, 0.6199], ["Al", 0.0141, 0.268, 0.7443], ["O", 0.2018, 0.5273, 0.7187], ["O", 0.2954, 0.3563, 0.9124], ["Sn", 0.8929, 0.2656, 0.8567], ["Sn", 0.3721, 0.9849, 0.8318], ["Al", 0.3594, 0.5653, 0.7001], ["Sn", 0.9991, 0.6673, 0.641], ["Sn", 0.1436, 0.872, 0.7425], ["O", 0.0127, 0.0132, 0.6156], ["Sn", 0.9971, 0.531, 0.7091], ["O", 0.0017, 0.1335, 0.7212], ["Sn", 0.7227, 0.1833, 0.6975], ["N", 0.7358, 0.7938, 0.7322], ["O", 0.2504, 0.0868, 0.7616], ["O", 0.3064, 0.0035, 0.6717], ["O", 0.5119, 0.3838, 0.7661], ["N", 0.6137, 0.4796, 0.6571], ["O", 0.1625, 0.8286, 0.6187], ["Al", 0.263, 0.9334, 0.891], ["Sn", 0.6605, 0.6645, 0.9426], ["Al", 0.6548, 0.1458, 0.9499], ["Sn", 0.5504, 0.5795, 0.8231], ["Al", 0.6545, 0.8669, 0.7025], ["O", 0.9267, 0.1213, 0.7694], ["O", 0.3414, 0.0169, 0.9244], ["O", 0.2976, 0.6919, 0.9605], ["Sn", 0.33, 0.286, 0.7449], ["N", 0.3783, 0.4437, 0.8458], ["N", 0.2186, 0.8766, 0.802], ["Al", 0.8272, 0.5344, 0.8323], ["Al", 0.6048, 0.1449, 0.8827], ["O", 0.1866, 0.8656, 0.9633], ["Al", 0.9656, 0.1225, 0.8053], ["N", 0.7068, 0.8514, 0.9568], ["N", 0.666, 0.3244, 0.8677], ["O", 0.4609, 0.4644, 0.6142], ["O", 0.3396, 0.5075, 0.6669], ["Al", 0.1534, 0.5214, 0.9501], ["Sn", 0.5855, 0.6174, 0.7527], ["Al", 0.098, 0.0862, 0.699], ["O", 0.6078, 0.7266, 0.8523], ["N", 0.0189, 0.9051, 0.7144], ["O", 0.7939, 0.6112, 0.9632], ["O", 0.6311, 0.9986, 0.7254], ["Sn", 0.6673, 0.9203, 0.8417], ["N", 0.0088, 0.0025, 0.961], ["N", 0.566, 0.2331, 0.7045], ["O", 0.907, 0.7475, 0.6642], ["Sn", 0.1926, 0.5811, 0.7596], ["O", 0.1718, 0.3407, 0.6173], ["Al", 0.9128, 0.3775, 0.7945], ["N", 0.5063, 0.9935, 0.6185], ["O", 0.6549, 0.1613, 0.9159], ["O", 0.203, 0.8543, 0.8569], ["Sn", 0.6626, 0.9773, 0.6373], ["O", 0.9622, 0.4885, 0.6183], ["Al", 0.5265, 0.3576, 0.629], ["O", 0.4889, 0.5081, 0.9623], ["O", 0.4306, 0.0412, 0.8719], ["Sn", 0.912, 0.9577, 0.7478], ["Sn", 0.3419, 0.9959, 0.634], ["Al", 0.157, 0.0042, 0.7936], ["O", 0.9988, 0.51, 0.9651], ["O", 0.3431, 0.9497, 0.7242], ["O", 0.7005, 0.3191, 0.9638], ["O", 0.4312, 0.1654, 0.8141], ["O", 0.3911, 0.7795, 0.7597], ["O", 0.0743, 0.6163, 0.6729], ["Sn", 0.1435, 0.6929, 0.826], ["Sn", 0.0121, 0.1671, 0.6349], ["O", 0.8736, 0.5153, 0.9167], ["Sn", 0.1867, 0.4299, 0.8365], ["O", 0.3761, 0.1844, 0.6185], ["O", 0.7068, 0.7605, 0.6823], ["O", 0.2404, 0.7773, 0.9098], ["O", 0.3244, 0.2107, 0.9618], ["Al", 0.4263, 0.7506, 0.7938], ["N", 0.6794, 0.5122, 0.8126], ["N", 0.0772, 0.2747, 0.8715], ["O", 0.9683, 0.1332, 0.9172], ["O", 0.4651, 0.7527, 0.7064], ["O", 0.3869, 0.6554, 0.8968], ["O", 0.8666, 0.6444, 0.8602], ["O", 0.3246, 0.6348, 0.6161], ["O", 0.1373, 0.9993, 0.8992], ["O", 0.1198, 0.4785, 0.9148], ["Al", 0.2167, 0.6268, 0.8921], ["O", 0.9065, 0.3185, 0.7172], ["O", 0.8152, 0.9722, 0.8156], ["O", 0.8031, 0.1331, 0.9629], ["N", 0.6135, 0.5631, 0.9063], ["O", 0.6653, 0.3307, 0.6153], ["O", 0.0069, 0.4025, 0.7642], ["O", 0.0964, 0.1551, 0.6677], ["Al", 0.3258, 0.4963, 0.632], ["Sn", 0.5925, 0.3197, 0.7968], ["Sn", 0.6084, 0.4327, 0.6969], ["Al", 0.8715, 0.03, 0.9468], ["Al", 0.3846, 0.094, 0.7017], ["Sn", 0.9906, 0.0384, 0.8783], ["O", 0.8047, 0.3322, 0.6672], ["N", 0.6738, 0.8156, 0.6201], ["Al", 0.8136, 0.3307, 0.6322], ["Sn", 0.4357, 0.5194, 0.8855], ["O", 0.8085, 0.5725, 0.7099], ["O", 0.7369, 0.2814, 0.7856], ["Sn", 0.1781, 0.0258, 0.9413], ["O", 0.8405, 0.657, 0.6154], ["O", 0.1116, 0.1075, 0.8122], ["N", 0.0798, 0.6657, 0.7424], ["O", 0.2803, 0.1729, 0.7091], ["Al", 0.326, 0.863, 0.9434], ["Al", 0.8516, 0.7521, 0.7002], ["N", 0.9869, 0.294, 0.8178], ["Sn", 0.7145, 0.6873, 0.6442], ["O", 0.1971, 0.3433, 0.7557], ["N", 0.146, 0.5694, 0.8571], ["Sn", 0.7484, 0.5106, 0.8888]]}, "definitions": "The barrier for holes is the channel's valence edge less the insulator's, and that for electrons is the insulator's conduction edge less the channel's. By our own rule, the glass's valence edge passes over one filled level for every 20 anions, which in oxides usually puts it 0.2 to 0.7 eV under the highest, and with nitrogen can put it further. Its conduction edge passes over up to as many empty levels that are spread over fewer than ten atoms.", "notes_on_the_results": {"known_limit": "Against 12 measured cases on GaN and SiC, ten of this method's conduction edges were within about 0.8 eV, as often high as low. MgO's was about 3 eV too low, and that of an oxide of Al and Ti 1.5 eV too high. So a change in the barrier for electrons between insulators was no better than predicting none. "}, "run_times": ["r²SCAN and HSE06 on the channel's crystal (4 atoms): 11 s on 16 vCPUs (Intel Xeon).", "melt, quench and vibrations of the glass with PET-MAD, 6 runs (121 atoms): 2,800 to 3,407 s each on 4 vCPUs (AMD EPYC).", "r²SCAN relaxation of the glass in the DFT code, 6 runs (121 atoms): 227 to 427 s each on 16 vCPUs (AMD EPYC).", "levels of the glass in the DFT code, once with HSE06 and twice with dielectric-dependent PBE0, 6 runs (121 atoms): 263 to 874 s each on 16 vCPUs (AMD EPYC, Intel Xeon).", "melt and quench of the insulator on the channel with PET-MAD, 10 runs (302 atoms): 871 to 1,861 s each on 16 vCPUs (AMD EPYC, Intel Xeon).", "r²SCAN relaxation of the stack in the DFT code, 10 runs (392 atoms): 388 to 1,066 s each on 16 vCPUs (AMD EPYC, Intel Xeon)."]}